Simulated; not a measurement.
{"formula": "BN", "space_group": "P6_3/mmc", "property": "point defect", "of": {"defect": "N on B's site"}, "method": {"name": "HSE06 supercell at one k-point, with the atoms held where r²SCAN+rVV10 left them after a search in PBEsol, and corrected for its size", "program": "VASP 6.6.1, with our DFT code for the band gap and the permittivities, and pydefect 0.10.1 for the correction"}, "notes": ["Charges from +2 to 0 were calculated, in a supercell of 96 atoms whose images lie 10.0 Å apart. There, at one mean-value k-point, away from Γ, VASP relaxed eight defect structures with PBEsol, and then, with r²SCAN+rVV10, the best at each charge that the defect held. A relaxation stops, often at its first step in the second functional, once it is predicted to gain under 4 meV more in the first or 8 meV in the second, and that gain is counted. One that runs out of steps may have up to 50 meV left. The size correction (after Kumagai and Oba) uses a static permittivity of 3.0 to 6.3 by axis.", "Only the nearest neighbours are listed, so longer bonds may be left out.", "The remaining notes are on the crystal's structure and ground state.", "A crystal with this formula and space group has been made, but this one began from another, predicted structure, and needn't have the same arrangement of atoms.", "The gap in r²SCAN+rVV10 is typically 20 to 30% too narrow, by our tests."], "caution": "Some of these results are doubtful; see the notes after them.", "values": {"host_band_gap_eV": 4.87, "stable_charges": [2, 1, 0], "further_charges_may_be_stable": true, "transition_levels": [{"charges": "+2/+1", "above_valence_band_eV": 0.16, "below_conduction_band_eV": 4.71}, {"charges": "+1/0", "above_valence_band_eV": 1.9, "below_conduction_band_eV": 2.97}]}, "structure": {"cell": {"a": 2.5, "c": 6.587}, "sites": [["B", "2b", 0, 0, 0.25], ["N", "2c", "1/3", "2/3", 0.25]], "relaxed_in": "r²SCAN+rVV10", "starting_structure": "a calculated one from the Alexandria database"}, "ground_state": {"method": "r²SCAN+rVV10", "program": "our DFT code", "energy_above_hull_meV_per_atom": 0, "magnetic_order": "none"}, "notes_on_the_results": {"notes": ["The perfect crystal gains by a distortion that a defect or a carrier set off in another calculation, so it is probably unstable at 0 K, and these numbers are for the undistorted form.", "VASP then ran HSE06 on three of the defect's structures and on the perfect cell, with the atoms held. Those are the states that were stable in r²SCAN or might become so, and the hybrid hasn't tested any other charge. The valence-band top is the perfect cell's highest level, moved by r²SCAN's step from its k-point to the true top, and the gap of 4.9 eV is HSE06's by our DFT code.", "As the Fermi level rises through the gap, the defect's charge goes from +2 to +1, then 0. (+2/+1) lies 0.16 eV above the valence-band top and 4.71 eV below the conduction-band bottom. (+1/0) lies 1.90 eV above the valence-band top and 2.97 eV below the conduction-band bottom. No negative state was found to be stable in the gap.", "Counting from the valence-band top, the study from r²SCAN+rVV10's energies, in the same gap, has (+2/+1) at 0.36 eV; (+1/0) at 1.86 eV.", "At a charge of +2, it has 3 N at 1.35 Å, where B had 3 N at 1.44 Å. At a charge of +1, with one unpaired electron and 54% of the atoms' spin on one N, it has 3 N at 1.38 Å, where B had 3 N at 1.44 Å. At a charge of 0, it has 3 N at 1.47 Å, where B had 3 N at 1.44 Å, and lies 0.5 Å off the site.", "No run was made at a negative charge, since the search stops where PBEsol shows no level of the defect's own for more electrons, so such a state isn't ruled out. That near the valence-band top, and at so high a charge, (+2/+1) may not lie in the gap at all, given the error of the correction for the cell's size.", "HSE06 often makes so wide a gap too narrow, by a few tenths of an eV or, in the widest, by over 2 eV, so levels may lie further from one edge or both than is given, and one just inside the true gap may be missed."], "on_the_method": {"known_error": "This sort of defect wasn't checked systematically, but donors' levels deeper than 0.1 eV were 0.3 eV from measured ones on average, and anion vacancies' 0.5 eV."}}, "run_times": {"this_property": ["Our DFT code, r²SCAN single point, 2 runs (4 atoms): 3 s (324 k-points) and 4 s (1,350 k-points) on 4 vCPUs (AMD EPYC).", "Our DFT code, r²SCAN single point with band energies, 4 runs (4 atoms, 324 k-points): from 3 s (bands at 15 k-points) to 5 s (bands at 158 k-points) on 4 vCPUs (AMD EPYC), summing to 15 s.", "Our DFT code, HSE06 single point with band energies (4 atoms, 192 k-points, bands at 5 k-points): 9 s on 16 vCPUs (AMD EPYC).", "Our DFT code, r²SCAN single point with band energies (4 atoms, 720 k-points, bands at 4 k-points): 4 s on 4 vCPUs (AMD EPYC).", "Our DFT code, r²SCAN DFPT Γ-point phonons, permittivity and Born charges with their ground state (4 atoms, 324 k-points, further k-points of its own for the field's response): 11 s on 4 vCPUs (AMD EPYC).", "pydefect, finite-size charge corrections, 9 runs: 2 to 4 s each on 4 vCPUs (AMD EPYC), summing to 32 s.", "Its runs, timed or not, include those on the perfect crystal, and the semilocal search for the defect's structures."]}}